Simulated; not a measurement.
{"formula": "Cs2RbPaS4", "space_group": "P2/m", "property": "relaxed structure and formation energy", "method": {"name": "r²SCAN+rVV10", "program": "dft", "known_error": "On compounds of Pa to Cm in our tests, with or without rVV10, it missed over 50 measured formation enthalpies by 0.07 to 0.08 eV per atom and 147 volumes by 2.2% on average. Its competing phases and elements may have used any of our builds. Put on one zero, their energies agreed within 0.13 meV per atom in nine of ten, but about one magnetic run in fifty ended in another state."}, "notes": ["A learned potential took the relaxation's first steps, and DFT finished it. No distortion of lower symmetry was looked for, except any that an order of spins or orbitals brings, so the crystal may be unstable against one.", "The values with spin–orbit coupling rest on a further run, with no atom moved. All the others leave it out. With Pa to Cm we haven't tested the coupling's effect on the formation energy against measurement, and it can differ much between functionals and between programs.", "The hull is built from a list of measured and predicted phases of these elements, in the same method. Most of those were relaxed by a learned potential and then loosely by DFT, which in a few left the potential's cell as it was.", "In our tests the cohesive energies of Th to Cm missed by up to 1 eV per atom.", "A label such as Cs1 counts that element's sites, in the structure's order.", "The formation energy is relative to bcc Cs, bcc Rb, tetragonal Pa and orthorhombic S₈.", "Our list of phases has no other structure of this formula, so none was compared.", "Few compounds of Pa have been made, so a missing competing phase is likelier than usual.", "Protactinium has no stable isotope, so this crystal is radioactive.", "The gap in r²SCAN+rVV10 is typically 20 to 30% too narrow, by our tests.", "With spin–orbit coupling a gap in r²SCAN+rVV10 is usually too narrow, so it needn't be nearer the real one than the gap without."], "values": {"formation_energy_eV_per_atom": -1.686, "energy_above_hull_meV_per_atom": 0, "cohesive_energy_eV_per_atom": 4.38, "band_gap_eV": 1.79, "gap_is_direct": false, "least_direct_gap_eV": 1.85, "density_g_per_cm3": 4.44, "volume_Å3_per_atom": 33.23, "magnetic_order": "none", "formation_energy_with_spin_orbit_eV_per_atom": -1.694, "band_gap_with_spin_orbit_eV": 1.53, "least_direct_gap_with_spin_orbit_eV": 1.6, "dimensions_of_bonding": 3, "is_polar": false, "nearest_neighbours_Å": {"Pa–S": 2.54, "Rb–S": 3.21, "Cs–S": 3.35}, "neighbours": {"Cs1": "6 S (4 at 3.67 and 2 at 4.02 Å) [CsS₆ octahedron, angles 71 to 109°]", "Cs2": "6 S (4 at 3.35 and 2 at 3.40 Å)", "Rb": "6 S (4 at 3.21 and 2 at 3.27 Å)", "Pa": "6 S (2 at 2.54 and 4 at 2.77 Å) [PaS₆ octahedron, angles 80 to 100°]", "S1": "1 Pa at 2.54 Å, 2 Rb at 3.21 Å and 3 Cs (2 at 3.35 and 1 at 4.02 Å)", "S2": "2 Pa at 2.77 Å (100° apart), 1 Rb at 3.27 Å and 3 Cs (1 at 3.40 and 2 at 3.67 Å)"}, "lowest_mixture_of_other_formulas": [{"formula": "Cs3PaS4", "space_group": "Cmmm", "share_of_atoms": 0.5, "formation_energy_eV_per_atom": -1.668, "structure_is_from": "Alexandria"}, {"formula": "CsRb2PaS4", "space_group": "C2/m", "share_of_atoms": 0.5, "formation_energy_eV_per_atom": -1.7, "structure_is_from": "Alexandria"}], "energy_above_that_mixture_meV_per_atom": -3}, "structure": {"cell": {"a": 7.929, "b": 4.242, "c": 8.303, "beta": 107.86}, "sites": [["Cs", "1a", 0, 0, 0], ["Cs", "1e", 0.5, 0.5, 0], ["Rb", "1f", 0, 0.5, 0.5], ["Pa", "1g", 0.5, 0, 0.5], ["S", "2m", 0.2995, 0, 0.6874], ["S", "2n", 0.31, 0.5, 0.3161]], "relaxed_in": "r²SCAN+rVV10", "before_relaxation": {"source": "a calculated one from the Alexandria database", "space_group": "P2/m", "cell": {"a": 8.092, "b": 4.312, "c": 8.402, "beta": 109.03}, "sites": [["Cs", "1a", 0, 0, 0], ["Cs", "1e", 0.5, 0.5, 0], ["Rb", "1f", 0, 0.5, 0.5], ["Pa", "1g", 0.5, 0, 0.5], ["S", "2m", 0.304, 0, 0.6839], ["S", "2n", 0.3119, 0.5, 0.317]]}}, "notes_on_the_results": {"notes": ["Through its 6 S, Pa shares edges with 2 Pa. That count leaves out Cs and Rb.", "The relaxed crystal is itself among the listed phases, one from Alexandria.", "No moments survive from a start with parallel spins.", "The band gap is indirect, from the zone-boundary point k = (0.5, 0, −0.5) to the zone-boundary point k = (0.5, 0.5, 0). The least direct gap lies at the zone-boundary point k = (0, 0.5, 0). Here k is in the reciprocal axes of the conventional cell."]}, "run_times": {"relaxation_and_ground_state": ["The learned potential PET-MAD, first guess at the structure, which DFT may not use (8 atoms): 11 s on 4 vCPUs (AMD EPYC).", "r²SCAN+rVV10 single point, 3 runs (8 atoms): from 9 s (24 k-points) to 22 s (144 k-points) on 4 vCPUs (Intel Xeon), summing to 50 s.", "r²SCAN+rVV10 relaxation (8 atoms, 36 k-points, 6 steps): 24 s on 4 vCPUs (Intel Xeon).", "r²SCAN+rVV10 single point with band energies (8 atoms, 36 k-points, bands at 97 k-points): 6 s on 16 vCPUs (Intel Xeon).", "r²SCAN+rVV10 single point with band energies, 2 runs (8 atoms, 36 k-points): 10 s (bands at 22 k-points) and 17 s (bands at 48 k-points) on 4 vCPUs (Intel Xeon).", "r²SCAN+rVV10+SOC single point with band energies, 2 runs (8 atoms, 24 k-points): 9 s (with a search for the band edges over many further k-points) and 13 s (bands at 12 k-points) on 16 vCPUs (Intel Xeon).", "Together these used 15 vCPU-minutes."]}}